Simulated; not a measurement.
{"formula": "Y2ScSe3", "space_group": "Immm", "property": "Bader charges", "method": {"name": "r²SCAN, with Bader's analysis of the density", "program": "our DFT code", "known_error": "In our tests on over 100 crystals, our DFT code's and VASP's mean charges of an element differed by 0.01 e in the median, and by about 0.3 e at most, in perchlorates, where our DFT code's match a calculation with all the electrons."}, "notes": ["Sites are numbered by element in the order of the structure's list, and are given only where an element's atoms differ by 0.05 e or more.", "A Bader charge is not an oxidation state: in a salt it's usually smaller, and in an alloy it also counts how the atoms share the space.", "Our own script averages the atoms' charges, and gives any maximum of the density on a bond between two like atoms of a non-metal or metalloid to those atoms.", "Electrons between the atoms, as in an electride, count as an atom's unless the density has a maximum there."], "values": {"mean_charges_e": {"Y": 1.69, "Sc": 1.56, "Se": -1.65}, "charges_of_unlike_sites_e": {"Se1": -1.61, "Se2": -1.66}, "mean_basin_volumes_Å3": {"Y": 15.9, "Sc": 12.2, "Se": 30.9}}, "structure": {"cell": {"a": 4.002, "b": 5.676, "c": 12.024}, "sites": [["Y", "4i", 0, 0, 0.3295], ["Sc", "2a", 0, 0, 0], ["Se", "2d", 0.5, 0, 0.5], ["Se", "4j", 0.5, 0, 0.1578]], "relaxed_in": "r²SCAN", "starting_structure": "a calculated one from the Alexandria database"}, "ground_state": {"method": "r²SCAN", "program": "our DFT code", "energy_above_hull_meV_per_atom": 26, "magnetic_order": "none"}, "run_times": {"this_property": ["Our DFT code, r²SCAN single point with Bader charges (6 atoms, 648 k-points): 19 s on 4 vCPUs (AMD EPYC)."]}}